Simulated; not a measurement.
{"formula": "La2NiAg", "space_group": "P4/mmm", "property": "electric field gradients and quadrupole couplings", "method": {"name": "r²SCAN", "program": "our DFT code", "known_error": "In our tests on 74 crystals, 83 quadrupole couplings of various elements lay typically 10% from the measured ones, and within 25% four times in five, though small ones can be far off."}, "notes": ["The gradients are for atoms at rest. Vzz is the tensor's principal value of largest size. A coupling is the size of eQVzz/h, for the isotope's tabulated quadrupole moment Q (Stone, IAEA, INDC(NDS)-0833, 2021).", "The gradient at Ni is less sure than the known error says. In our repeats of gradients over 0.3 × 10²¹ V/m² that passed our other checks, our DFT code's and VASP's sizes differed by over a quarter at 17 of 48 sites of Ni and 12 of 44 of Ir, against 4% of all others."], "caution": "Some of these results are doubtful; see the notes after them.", "structure": {"cell": {"a": 3.621, "c": 7.552}, "sites": [["La", "2g", 0, 0, 0.2218], ["Ni", "1c", 0.5, 0.5, 0], ["Ag", "1d", 0.5, 0.5, 0.5]], "relaxed_in": "r²SCAN", "starting_structure": "a calculated one from the Alexandria database"}, "values": {"sites": {"La": {"Vzz_1e21_V_per_m2": -0.48, "asymmetry": 0.0, "Vzz_axis": "along c (towards a neighbouring La)", "isotope": "139La", "quadrupole_coupling_size_MHz": 2.4, "highest_NQR_line_MHz": 0.513}, "Ni": {"Vzz_1e21_V_per_m2": 0.49, "asymmetry": 0.0, "isotope": "61Ni", "quadrupole_coupling_size_MHz": 1.91, "highest_NQR_line_MHz": 0.955}, "Ag": {"Vzz_1e21_V_per_m2": -0.53, "asymmetry": 0.0}}}, "ground_state": {"method": "r²SCAN", "program": "our DFT code", "energy_above_hull_meV_per_atom": 53, "magnetic_order": "none"}, "notes_on_the_results": {"notes": ["At Ni and Ag, a coarser mesh of k-points may change the gradient by up to a quarter, or by 0.04 × 10²¹ V/m² where it is small.", "The remaining notes are on the crystal's structure and ground state.", "Another structure of this formula, one built by analogy with a form of La₂CoAg, in space group P2_1/m, lies 49 meV per atom below the crystal."]}, "run_times": {"this_property": ["Our DFT code, r²SCAN single point with electric field gradients (4 atoms, 10,368 k-points): 32 s on 16 vCPUs (Intel Xeon).", "Our DFT code, r²SCAN single point with electric field gradients (4 atoms, 4,046 k-points): 58 s on 4 vCPUs (Intel Xeon).", "Together these used 12 vCPU-minutes."]}}